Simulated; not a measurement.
{"formula": "CdSe2", "space_group": "Pa-3", "property": "electronic permittivity and Born charges", "method": {"name": "HSE06 perturbation theory, with the ions held, on the structure from r²SCAN+rVV10", "program": "dft", "known_error": "In our tests of HSE06 on 19 crystals without moments, the electronic permittivity was typically 2% from the measured one, and at worst 35% too low."}, "notes": ["The indices and the reflectance, at normal incidence, hold well below the gap and above the vibrations, and the polarisability is by Clausius and Mossotti's relation.", "Tensors have x along a and y in the plane of a and b, and a Born tensor is that of the atom at its site's listed position, with a row for each direction of the field.", "The structure's stability wasn't tested in HSE06."], "caution": "Some of these results are doubtful; see the notes after them.", "values": {"electronic_permittivity": 8.04, "refractive_index": 2.84, "principal_refractive_indices": [2.835, 2.835, 2.835], "birefringence": 0.0, "reflectance_below_the_gap": 0.229, "electronic_polarisability_Å3_per_formula_unit": 12.2, "electronic_permittivity_tensor": [[8.04, 0, 0], [0, 8.04, 0], [0, 0, 8.04]], "born_charges_e": [{"site": "Cd", "mean": 2.94, "tensor": [[2.94, 0.12, -0.21], [-0.21, 2.94, 0.12], [0.12, -0.21, 2.94]]}, {"site": "Se", "mean": -1.47, "tensor": [[-1.47, 0.3, 0.32], [0.32, -1.47, 0.3], [0.3, 0.32, -1.47]]}]}, "structure": {"cell": {"a": 6.639}, "sites": [["Cd", "4a", 0, 0, 0], ["Se", "8c", 0.397, 0.397, 0.397]], "relaxed_in": "r²SCAN+rVV10", "starting_structure": "a calculated one from the Materials Project"}, "ground_state": {"method": "r²SCAN+rVV10", "program": "dft", "energy_above_hull_meV_per_atom": 18, "magnetic_order": "none"}, "notes_on_the_results": {"notes": ["Where the gap without exact exchange is narrow or closed, as it is here, HSE06's electronic permittivity can be far off.", "The remaining notes are on the crystal's structure and ground state.", "At its size, the gap in r²SCAN+rVV10 is typically 20 to 40% too narrow, by our tests, and can be under half the real one."]}, "run_times": {"this_property": ["HSE06 single point (12 atoms, 32 k-points): 32 s on 16 vCPUs (Intel Xeon).", "HSE06 DFPT permittivity and Born charges with their ground state (12 atoms, 32 k-points, further k-points of its own for the field's response): 2.4 min on 32 vCPUs (Intel Xeon).", "Together these used 84 vCPU-minutes."]}}